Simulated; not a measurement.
{"formula": "LaIr2Si2", "space_group": "I4/mmm", "property": "phonon spectrum", "method": {"name": "harmonic phonons by finite displacements in r²SCAN", "program": "The DFT code for the forces and phonopy 4.13 for the interpolation, with our own scripts for the force constants and sums", "known_error": "In our tests on crystals that r²SCAN makes metals without moments, the entropy at 298 K was typically 2% from the measured one and at worst 13% too low (13 crystals), the highest optical frequency at Γ, without any longitudinal shift, typically 4% and at worst 14% (14), and the zone's boundary wasn't tested."}, "notes": ["The force constants are from frozen waves at 10 distinct wavevectors, on a superlattice that is at least 11 Å across.", "The electrons are smeared by 0.15 eV, which weakens any anomaly that comes from the Fermi surface.", "The sums over the modes are given whether or not the crystal survives to each temperature, and leave out anharmonicity, thermal expansion and the electrons' part.", "The k-points can move a metal's low modes far: in our tests a denser mesh raised one by half in one metal, and made a large imaginary one real in another.", "An instability that the Fermi surface causes between the calculated wavevectors could be missed, as could a weak one to a uniform strain.", "The Debye temperature is that of a Debye spectrum with the same mean frequency, and can lie far from the usual one, which rests on the sound waves.", "The dispersion's lines are in the reciprocal axes of the conventional cell, and run from Γ up to the wave that doubles the primitive cell. A point with * is interpolated, which is least sure for the lowest branches, and can make a real mode imaginary.", "Wavevectors q are in the reciprocal axes of the conventional cell.", "The values leave out spin–orbit coupling."], "structure": {"cell": {"a": 4.127, "c": 10.37}, "sites": [["La", "2a", 0, 0, 0], ["Ir", "4d", 0, 0.5, 0.25], ["Si", "4e", 0, 0, 0.3704]], "relaxed_in": "r²SCAN", "starting_structure": "a measured one from the Crystallography Open Database"}, "values": {"has_imaginary_modes": false, "highest_frequency_cm-1": 404, "optical_frequencies_at_gamma_cm-1": [115, 115, 118, 143, 170, 170, 323, 335, 335, 356, 356, 404], "frequencies_at_zone_boundary_cm-1": {"q = (0, 0, 1)": [79, 79, 92, 106, 106, 127, 129, 165, 165, 315, 340, 340, 345, 345, 382], "q = (1/2, 1/2, 0)": [92, 104, 108, 112, 116, 136, 136, 142, 154, 313, 313, 342, 359, 389, 400], "q = (1/2, 0, 1/2)": [93, 98, 115, 117, 125, 135, 137, 155, 157, 315, 328, 338, 351, 360, 383]}, "dispersion_cm-1": {"(ζ, 0, 0)": {"ζ = 0": [0, 0, 0, 115, 115, 118, 143, 170, 170, 323, 335, 335, 356, 356, 404], "ζ = 1/4*": [64, 65, 95, 113, 123, 129, 134, 160, 171, 316, 337, 341, 354, 369, 371], "ζ = 1/2": [87, 105, 112, 117, 132, 134, 135, 156, 156, 315, 329, 338, 351, 357, 384], "ζ = 3/4*": [72, 97, 101, 112, 124, 125, 130, 155, 166, 319, 337, 341, 346, 350, 377], "ζ = 1": [79, 79, 92, 106, 106, 127, 129, 165, 165, 315, 340, 340, 345, 345, 382]}, "(ζ, ζ, 0)": {"ζ = 0": [0, 0, 0, 115, 115, 118, 143, 170, 170, 323, 335, 335, 356, 356, 404], "ζ = 1/8*": [41, 46, 75, 113, 119, 124, 138, 167, 169, 319, 336, 341, 359, 360, 384], "ζ = 1/4": [79, 82, 107, 123, 125, 128, 128, 159, 163, 313, 333, 339, 362, 369, 373], "ζ = 3/8*": [94, 99, 107, 117, 120, 130, 142, 146, 153, 312, 315, 341, 361, 383, 391], "ζ = 1/2": [92, 104, 108, 112, 116, 136, 136, 142, 154, 313, 313, 342, 359, 389, 400]}, "(0, 0, ζ)": {"ζ = 0": [0, 0, 0, 115, 115, 118, 143, 170, 170, 323, 335, 335, 356, 356, 404], "ζ = 1/4*": [26, 26, 33, 114, 114, 120, 141, 169, 169, 323, 335, 335, 355, 355, 401], "ζ = 1/2": [50, 50, 63, 112, 112, 123, 137, 167, 167, 322, 337, 337, 351, 351, 393], "ζ = 3/4*": [70, 70, 84, 108, 108, 127, 131, 166, 166, 318, 339, 339, 347, 347, 385], "ζ = 1": [79, 79, 92, 106, 106, 127, 129, 165, 165, 315, 340, 340, 345, 345, 382]}}, "density_of_states": {"bin_width_cm-1": 25, "percent_of_modes": [0, 1, 3, 8, 22, 15, 11, 0, 0, 0, 0, 0, 9, 13, 10, 8, 0]}, "mean_frequency_cm-1": 212, "mean_frequency_by_element_cm-1": {"La": 120, "Ir": 137, "Si": 332}, "debye_temperature_of_the_mean_frequency_K": 406, "widest_gap_cm-1": 138, "branch_groups": [{"branches": 9, "range_cm-1": [0, 172], "kinetic_energy_percent": {"Ir": 62, "La": 33}}, {"branches": 6, "range_cm-1": [310, 404], "kinetic_energy_percent": {"Si": 93}}], "zero_point_energy_meV_per_atom": 39.4, "vibrational_free_energy_meV_per_atom": {"50 K": 39, "100 K": 36, "200 K": 20, "298 K": -6, "600 K": -127, "1000 K": -347}, "vibrational_entropy_J_per_K_mol_atoms": {"50 K": 2.6, "100 K": 9.4, "200 K": 21.1, "298 K": 29.6, "600 K": 46.1, "1000 K": 58.6}, "isochoric_heat_capacity_J_per_K_mol_atoms": {"50 K": 6.2, "100 K": 13.4, "200 K": 20.1, "298 K": 22.5, "600 K": 24.3, "1000 K": 24.7}, "isochoric_specific_heat_at_298_K_J_per_g_K": 0.194, "mean_on_site_force_constant_N_per_m": {"La": 127, "Ir": 253, "Si": 190}, "rms_displacement_along_one_axis_at_298_K_Å": {"La": 0.067, "Ir": 0.057, "Si": 0.066}, "rms_displacement_along_one_axis_at_0_K_Å": {"La": 0.033, "Ir": 0.027, "Si": 0.045}, "rms_displacement_by_axis_at_298_K_Å": {"La": {"c": 0.065, "perpendicular to c": 0.067}, "Ir": {"c": 0.066, "perpendicular to c": 0.051}, "Si": {"c": 0.073, "perpendicular to c": 0.063}}}, "ground_state": {"method": "r²SCAN", "program": "dft", "energy_above_hull_meV_per_atom": 0, "magnetic_order": "none"}, "notes_on_the_results": {"notes": ["The zone's boundary is listed only where a wave doubles the cell. The softest mode there has 93% of its kinetic energy on Ir, and moves the atoms mostly perpendicular to c. Ir moves furthest."]}, "run_times": {"this_property": ["r²SCAN single point (5 atoms, 1,152 k-points): 11 s on 4 vCPUs (AMD EPYC).", "r²SCAN single point, 35 runs: from 12 s (5 atoms, 1,152 k-points) to 89 s (20 atoms, 288 k-points) on 16 vCPUs, summing to 26 min.", "phonopy, phonon spectrum and thermal properties from given force constants (5 atoms): 2 s on 4 vCPUs (AMD EPYC).", "phonopy, phonon density of states from given force constants (5 atoms): 1 s on 4 vCPUs (AMD EPYC).", "phonopy, phonon dispersion from given force constants (5 atoms): 1 s on 4 vCPUs (AMD EPYC).", "Together these used 7.0 vCPU-hours."]}}